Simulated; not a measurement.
{"formula": "ZnScGaO4", "space_group": "R3m", "property": "electronic permittivity and Born charges", "method": {"name": "HSE06 perturbation theory, with the ions held, on the structure from r²SCAN", "program": "dft", "known_error": "In our tests of HSE06 on 19 crystals without moments, the electronic permittivity was typically 2% from the measured one, and at worst 35% too low."}, "notes": ["The indices and the reflectance, at normal incidence, hold well below the gap and above the vibrations, and the polarisability is by Clausius and Mossotti's relation. A single permittivity is a mean over directions, and the single index and the reflectance follow from the mean electronic permittivity. The principal indices are listed lowest first, and the birefringence is their spread.", "Tensors have x along a and y in the plane of a and b, and a Born tensor is that of the atom at its site's listed position, with a row for each direction of the field. An element's sites are numbered in the structure's order.", "The structure's stability wasn't tested in HSE06.", "The remaining notes are on the crystal's structure and ground state.", "The gap in r²SCAN is typically 20 to 30% too narrow, by our tests."], "structure": {"cell": {"a": 3.271, "c": 25.517}, "sites": [["Zn", "3a", 0, 0, 0], ["Sc", "3a", 0, 0, 0.2169], ["Ga", "3a", 0, 0, 0.4347], ["O", "3a", 0, 0, 0.102], ["O", "3a", 0, 0, 0.3575], ["O", "3a", 0, 0, 0.5113], ["O", "3a", 0, 0, 0.9234]], "relaxed_in": "r²SCAN", "starting_structure": "a calculated one, made by putting other elements into a structure from the Materials Project or the Crystallography Open Database and relaxing it with the learned potential PET-OMat"}, "values": {"electronic_permittivity": 3.74, "refractive_index": 1.93, "principal_refractive_indices": [1.916, 1.944, 1.944], "birefringence": 0.028, "reflectance_below_the_gap": 0.101, "electronic_polarisability_Å3_per_formula_unit": 8.99, "electronic_permittivity_tensor": [[3.78, 0, 0], [0, 3.78, 0], [0, 0, 3.67]], "born_charges_e": [{"site": "Zn", "mean": 2.14, "tensor": [[2.02, 0, 0], [0, 2.02, 0], [0, 0, 2.38]]}, {"site": "Sc", "mean": 3.71, "tensor": [[4.1, 0, 0], [0, 4.1, 0], [0, 0, 2.93]]}, {"site": "Ga", "mean": 3.08, "tensor": [[2.87, 0, 0], [0, 2.87, 0], [0, 0, 3.51]]}, {"site": "O1", "mean": -2.12, "tensor": [[-2.27, 0, 0], [0, -2.27, 0], [0, 0, -1.83]]}, {"site": "O2", "mean": -2.08, "tensor": [[-2.02, 0, 0], [0, -2.02, 0], [0, 0, -2.2]]}, {"site": "O3", "mean": -2.38, "tensor": [[-2.35, 0, 0], [0, -2.35, 0], [0, 0, -2.43]]}, {"site": "O4", "mean": -2.36}]}, "ground_state": {"method": "r²SCAN", "program": "dft", "energy_above_hull_meV_per_atom": 36, "magnetic_order": "none"}, "run_times": {"this_property": ["HSE06 single point (7 atoms, 64 k-points): 8 s on 16 vCPUs (Intel Xeon).", "HSE06 DFPT permittivity and Born charges with their ground state (7 atoms, 64 k-points, further k-points of its own for the field's response): 22 s on 16 vCPUs (Intel Xeon).", "Together these used 8.0 vCPU-minutes."]}}